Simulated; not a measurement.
{"formula": "Al2TiO5", "space_group": "Cmcm", "property": "relaxed structure and formation energy", "method": {"name": "r²SCAN", "program": "dft", "known_error": "On oxides and halides in our tests, it missed measured formation enthalpies by 0.07 eV per atom and volumes by 1% on average. Its competing phases and elements may have used one too. Put on one zero, their energies agreed within 0.13 meV per atom in nine of ten, but about one magnetic run in fifty ended in another state."}, "notes": ["A learned potential took the relaxation's first steps, and DFT finished it. No distortion of lower symmetry was looked for, except any that an order of spins or orbitals brings, so the crystal may be unstable against one.", "The hull is built from a list of measured and predicted phases of these elements, in the same method. Most of those were relaxed by a learned potential and then loosely by DFT, which in a few left the potential's cell as it was.", "In our tests the cohesive energies of 22 transition metals missed by 0.4 eV per atom on average, and a compound carries its elements' errors in proportion.", "A label such as O1 counts that element's sites, in the structure's order.", "The formation energy is relative to fcc Al, ω-Ti (lower in r²SCAN than its usual form) and O₂ molecules.", "In a wide-gap oxide of Ti, V, Nb, Ta, Mo or W, the gap in r²SCAN is typically 0 to 15% below the measured edge of absorption, by our tests."], "structure": {"cell": {"a": 3.592, "b": 9.347, "c": 9.671}, "sites": [["Al", "8f", 0, 0.1405, 0.0557], ["Ti", "4c", 0, 0.8159, 0.25], ["O", "4c", 0, 0.2359, 0.25], ["O", "8f", 0, 0.0445, 0.617], ["O", "8f", 0, 0.3125, 0.5665]], "relaxed_in": "r²SCAN", "before_relaxation": {"source": "a calculated one from the Materials Project", "space_group": "Cmcm", "cell": {"a": 3.592, "b": 9.343, "c": 9.666}, "sites": [["Al", "8f", 0, 0.1406, 0.0558], ["Ti", "4c", 0, 0.8155, 0.25], ["O", "4c", 0, 0.2348, 0.25], ["O", "8f", 0, 0.0444, 0.6167], ["O", "8f", 0, 0.3125, 0.5663]]}}, "values": {"formation_energy_eV_per_atom": -3.292, "energy_above_hull_meV_per_atom": 23, "cohesive_energy_eV_per_atom": 6.55, "band_gap_eV": 3.47, "gap_is_direct": false, "least_direct_gap_eV": 3.72, "density_g_per_cm3": 3.72, "volume_Å3_per_atom": 10.15, "magnetic_order": "none", "dimensions_of_bonding": 3, "is_polar": false, "nearest_neighbours_Å": {"Al–O": 1.83, "Ti–O": 1.83}, "neighbours": {"Al": "6 O at 1.83 to 2.08 Å [AlO₆ octahedron, uneven bonds, angles 81 to 102°]", "Ti": "6 O (2 at 1.83, 2 at 1.95 and 2 at 2.14 Å)", "O1": "2 Ti at 1.95 Å and 2 Al at 2.08 Å", "O2": "2 Al at 1.83 and 1.90 Å and 1 Ti at 1.83 Å", "O3": "3 Al (2 at 1.85 and 1 at 2.00 Å) and 1 Ti at 2.14 Å"}, "shortest_distances_of_other_pairs_Å": {"Al–Al": 2.84, "Al–Ti": 2.98, "Ti–Ti": 3.59}, "lowest_mixture_of_other_formulas": [{"formula": "Al2O3", "space_group": "R-3c", "share_of_atoms": 0.625, "formation_energy_eV_per_atom": -3.308, "structure_is_from": "the Materials Project"}, {"formula": "TiO2", "space_group": "I4_1/amd", "share_of_atoms": 0.375, "formation_energy_eV_per_atom": -3.326, "structure_is_from": "the Materials Project"}], "energy_above_that_mixture_meV_per_atom": 23}, "measured": ["Measured: density 3.77 g/cm³ (theoretical density).", "Measured: density 3.73 g/cm³ (tielite (pseudobrookite type)).", "Measured: density 3.67 g/cm³ (orthorhombic, 298 K).", "Measured: formation enthalpy -2625.5 kJ/mol (298 K).", "Measured: formation enthalpy -2607 kJ/mol (298 K).", "Measured: formation enthalpy -2607.1 kJ/mol (rhomb, 298 K)."], "notes_on_the_results": {"notes": ["Through its 6 O, Al shares edges with 3 Al and 3 Ti, and corners with 3 Al (Al–O–Al 129 to 152°) and 1 Ti. Through its 6 O, Ti shares edges with 6 Al, and corners with 2 Al and 2 Ti (Ti–O–Ti 135°).", "The TiO₂ in the mixture lies 14 meV per atom below its usual form, which is in space group P4_2/mnm (COD 9001681).", "Another structure of this formula, one from the Materials Project in space group Cmc2_1, lies 11 meV per atom above the crystal.", "The relaxed crystal is itself among the listed phases, one from the Materials Project, and the Materials Project or the COD lists a sample in its space group.", "No moments survive from a start with parallel spins.", "The band gap is indirect, from Γ to the zone-boundary point k = (0, 1, 0). The least direct gap lies at a point near k = (0, 0.11, 0). Here k is in the reciprocal axes of the conventional cell."]}, "run_times": {"relaxation_and_ground_state": ["r²SCAN single point, 2 runs (16 atoms): 10 s (80 k-points, spin-polarised) and 21 s (288 k-points) on 4 vCPUs (Intel Xeon).", "r²SCAN relaxation (16 atoms, 80 k-points, 7 steps): 6 s on 4 vCPUs (AMD EPYC 9R05).", "r²SCAN single point with band energies, 3 runs (16 atoms, 80 k-points): from 5 s (bands at 8 k-points) to 8 s (bands at 84 k-points) on 4 vCPUs, summing to 20 s.", "Together these used 3.8 vCPU-minutes."]}}